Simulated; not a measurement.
{"formula": "Sr2CuO2(CO3)", "space_group": "I4/m", "property": "relaxed structure and formation energy", "method": {"name": "r²SCAN+U (U = 3 eV on Cu)", "program": "dft", "known_error": "On oxides, oxysalts and halides of mono- and divalent Cu in our tests, each left out of the fit of its elements' energies, it missed measured formation enthalpies by 0.02 eV per atom on average. Its competing phases and elements may have used one too. Put on one zero, their energies agreed within 0.13 meV per atom in nine of ten, but about one magnetic run in fifty ended in another state."}, "notes": ["The hull is built from a list of measured and predicted phases of these elements, in the same method. Most of those were relaxed by a learned potential and then loosely by DFT, which in a few left the potential's cell as it was.", "The energies of the metals with a U, and of O₂, F₂ and Cl₂, each have a shift that is fitted to measured formation enthalpies.", "A label such as Sr1 counts that element's sites, in the structure's order.", "In our tests on ten oxides and oxychlorides of divalent Cu, the gap in r²SCAN with a U missed measured ones by 0.4 eV on average, and was from 1.0 too narrow to 0.4 too wide.", "r²SCAN+U can choose the wrong magnetic order, or give one to a crystal that really has none."], "caution": "Some of these results are doubtful; see the notes after them.", "values": {"formation_energy_eV_per_atom": -2.285, "energy_above_hull_meV_per_atom": 19, "band_gap_eV": 1.21, "gap_is_direct": false, "least_direct_gap_eV": 1.74, "density_g_per_cm3": 4.81, "volume_Å3_per_atom": 12.69, "magnetic_order": "antiferromagnetic", "kind_of_order_is_decided_in_this_method": true, "net_moment_μB_per_formula_unit": 0.0, "dimensions_of_bonding": 3, "is_polar": false, "nearest_neighbours_Å": {"C–O": 1.28, "Cu–O": 1.96, "Sr–O": 2.5}, "neighbours": {"Sr1": "8 O (4 at 2.56 and 4 at 2.90 Å) [distorted SrO₈ cube; 4 more O at 3.37 Å]", "Sr2": "8 O (4 at 2.55 and 4 at 2.58 Å)", "Sr3": "8 O at 2.50 to 2.80 Å [2 more O at 3.27 Å]", "Cu": "6 O (4 at 1.96 and 2 at 2.70 Å) [CuO₄ square]", "C": "3 O (2 at 1.28 and 1 at 1.30 Å)", "O1": "1 C at 1.30 Å and 4 Sr (2 at 2.80 and 2 at 2.90 Å)", "O2": "2 Cu at 1.96 Å (171° apart) and 4 Sr at 2.50 to 2.70 Å", "O3": "1 C at 1.28 Å, 2 Sr at 2.55 and 2.63 Å and 1 Cu at 2.70 Å"}, "shortest_distances_of_other_pairs_Å": {"Sr–Cu": 3.15, "Sr–Sr": 3.35, "Cu–Cu": 3.9}, "lowest_mixture_of_other_formulas": [{"formula": "SrCO3", "space_group": "Pnma", "share_of_atoms": 0.556, "formation_energy_eV_per_atom": -2.552, "structure_is_from": "the Materials Project"}, {"formula": "SrCuO2", "space_group": "Cmcm", "share_of_atoms": 0.444, "formation_energy_eV_per_atom": -1.993, "structure_is_from": "the Materials Project"}], "energy_above_that_mixture_meV_per_atom": 19}, "structure": {"cell": {"a": 7.809, "c": 14.99}, "sites": [["Sr", "4e", 0, 0, 0.1285], ["Sr", "4e", 0, 0, 0.3518], ["Sr", "8g", 0, 0.5, 0.1358], ["Cu", "8f", 0.25, 0.25, 0.25], ["C", "8h", 0.2444, 0.2642, 0], ["O", "8h", 0.0785, 0.2659, 0], ["O", "16i", 0.0001, 0.2499, 0.2396], ["O", "16i", 0.1748, 0.2366, 0.4255]], "relaxed_in": "r²SCAN+U (U = 3 eV on Cu)", "before_relaxation": {"source": "a calculated one from the Materials Project", "space_group": "I-4", "cell": {"a": 7.878, "c": 15.311}, "sites": [["Sr", "4e", 0, 0, 0.1137], ["Sr", "4e", 0, 0, 0.3864], ["Sr", "4f", 0, 0.5, 0.1035], ["Sr", "4f", 0, 0.5, 0.6198], ["Cu", "8g", 0.2499, 0.2501, 0], ["C", "8g", 0.236, 0.2425, 0.2511], ["O", "8g", 0.0002, 0.251, 0.5086], ["O", "8g", 0.0002, 0.7495, 0.9905], ["O", "8g", 0.0778, 0.763, 0.7579], ["O", "8g", 0.1612, 0.738, 0.3174], ["O", "8g", 0.1919, 0.7333, 0.1709]]}}, "notes_on_the_results": {"notes": ["DFT reaches this structure both by itself and after a learned potential has taken the relaxation's first steps. No distortion of lower symmetry was looked for, except any that an order of spins or orbitals brings, so the crystal may be unstable against one.", "The crystal's relaxation began in space group I-4 with 36 atoms in the primitive cell, and ended within 0.03 Å of the higher symmetry of space group I4/m.", "The formation energy is relative to fcc Sr (ferromagnetic in r²SCAN+U, unlike the real metal; the moments lower it by about 8 meV per atom), Cu's fitted energy, graphite and O₂'s fitted energy.", "Another structure of this formula, one from the Materials Project in space group I-4, is level with the crystal, and has nearly the same volume.", "Occupations of the d shells' natural orbitals, out of 1 for each spin, with U = 3 eV on Cu: Cu, majority 1.00 × 3, 0.98, 0.97 and minority 1.00 × 3, 0.98, 0.43.", "The electrons with a U may settle in several states, and this is the lowest that a search found in this cell.", "The band gap is indirect, from the zone-boundary point k = (0.5, 0.5, 0) to the zone-boundary point k = (0, 0, 1). The least direct gap lies at the zone-boundary point k = (0, 0, 1). Here k is in the reciprocal axes of the conventional cell."]}, "run_times": {"relaxation_and_ground_state": ["The learned potential PET-MAD, first guess at the structure, which DFT may not use (36 atoms): 24 s on 4 vCPUs (AMD EPYC).", "r²SCAN+U single point, 22 runs: from 14 s (36 atoms, 16 k-points, spin-polarised, light settings) to 4.3 min (72 atoms, 64 k-points, spin-polarised, light settings) on 16 vCPUs, summing to 17 min.", "r²SCAN+U search for the lowest filling of the orbitals, 3 runs (36 atoms, 9 k-points, spin-polarised, light settings): 60 s to 6.3 min each on 4 vCPUs (AMD EPYC), summing to 8.8 min.", "r²SCAN+U relaxation, 7 runs (spin-polarised): from 27 s (36 atoms, 32 k-points, 5 steps) to 2.1 min (36 atoms, 200 k-points, 5 steps) on 16 vCPUs, summing to 10 min.", "r²SCAN+U single point (36 atoms, 75 k-points, spin-polarised, light settings): 4.3 min on 16 vCPUs (Intel Xeon).", "r²SCAN+U single point with band energies, 2 runs (36 atoms, 5×5×5 k-mesh, spin-polarised): 81 s (bands at 15 k-points) and 3.2 min (bands at 47 k-points) on 16 vCPUs.", "Together these used 10 vCPU-hours."]}}